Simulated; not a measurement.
{"formula": "NbNiIr2", "space_group": "P4/mmm", "property": "relaxed structure and formation energy", "method": {"name": "r²SCAN", "program": "dft", "known_error": "On magnetic metals in our tests, it missed measured formation enthalpies by 0.08 eV per atom and volumes by 2% on average. Its competing phases and elements may have used any of our builds. Put on one zero, their energies agreed within 0.13 meV per atom in nine of ten, but about one magnetic run in fifty ended in another state."}, "notes": ["A learned potential took the relaxation's first steps, and DFT finished it. No distortion of lower symmetry was looked for, except any that an order of spins or orbitals brings, so the crystal may be unstable against one.", "The values with spin–orbit coupling rest on a further run, with no atom moved and the spins started along c. All the others leave it out.", "The hull is built from a list of measured and predicted phases of these elements, in the same method. Most of those were relaxed by a learned potential and then loosely by DFT, which in a few left the potential's cell as it was.", "In our tests the cohesive energies of 22 transition metals missed by 0.4 eV per atom on average, and a compound carries its elements' errors in proportion.", "The states at the Fermi level are averaged over about 0.1 eV.", "The formation energy is relative to bcc Nb, ferromagnetic fcc Ni and fcc Ir.", "Our list of phases has no other structure of this formula, so none was compared.", "r²SCAN can give a metal moments that are too large, or that the real one lacks, and can choose the wrong order."], "structure": {"cell": {"a": 3.89, "c": 3.719}, "sites": [["Nb", "1a", 0, 0, 0], ["Ni", "1c", 0.5, 0.5, 0], ["Ir", "2e", 0, 0.5, 0.5]], "relaxed_in": "r²SCAN", "before_relaxation": {"source": "a calculated one from the Alexandria database", "space_group": "P4/mmm", "cell": {"a": 3.915, "c": 3.766}, "sites": [["Nb", "1a", 0, 0, 0], ["Ni", "1c", 0.5, 0.5, 0], ["Ir", "2e", 0, 0.5, 0.5]]}}, "values": {"formation_energy_eV_per_atom": -0.51, "energy_above_hull_meV_per_atom": 51, "cohesive_energy_eV_per_atom": 6.84, "band_gap_eV": 0.0, "states_at_fermi_level_per_eV_per_atom": 0.37, "unenhanced_sommerfeld_coefficient_mJ_per_K2_per_mol_of_atoms": 0.87, "density_g_per_cm3": 15.82, "volume_Å3_per_atom": 14.07, "magnetic_order": "ferromagnetic", "kind_of_order_is_decided_in_this_method": true, "net_moment_μB_per_formula_unit": 0.7, "formation_energy_with_spin_orbit_eV_per_atom": -0.507, "band_gap_with_spin_orbit_eV": 0.0, "states_at_fermi_level_with_spin_orbit_per_eV_per_atom": 0.38, "dimensions_of_bonding": 3, "is_polar": false, "nearest_neighbours_Å": {"Nb–Ir": 2.69, "Ni–Ir": 2.69}, "neighbours": {"Nb": "8 Ir at 2.69 Å and 4 Ni at 2.75 Å [cuboctahedron]", "Ni": "8 Ir at 2.69 Å and 4 Nb at 2.75 Å [cuboctahedron]", "Ir": "4 Nb at 2.69 Å, 4 Ni at 2.69 Å and 4 Ir at 2.75 Å [cuboctahedron]"}, "shortest_distances_of_other_pairs_Å": {"Nb–Nb": 3.72, "Ni–Ni": 3.72}, "lowest_mixture_of_other_formulas": [{"formula": "NbNi2Ir", "space_group": "Cmcm", "share_of_atoms": 0.5, "formation_energy_eV_per_atom": -0.436, "structure_is_from": "OQMD"}, {"formula": "NbIr3", "space_group": "P6_3/mmc", "share_of_atoms": 0.5, "formation_energy_eV_per_atom": -0.687, "structure_is_by_analogy": true}], "energy_above_that_mixture_meV_per_atom": 51}, "notes_on_the_results": {"notes": ["The NbIr₃ in the mixture lies 9 meV per atom below a measured form, which is in space group Pm-3m (COD 1538111)."]}, "run_times": {"relaxation_and_ground_state": ["The learned potential PET-OMat, first guess at the structure, which DFT may not use (4 atoms): 7 s on 4 vCPUs (Intel Xeon).", "r²SCAN single point, 8 runs (4 atoms): from 6 s (150 k-points, spin-polarised) to 14 s (1,024 k-points, spin-polarised, light settings) on 4 vCPUs (Intel Xeon), summing to 77 s.", "r²SCAN relaxation (4 atoms, 640 k-points, spin-polarised, 5 steps): 19 s on 4 vCPUs (Intel Xeon).", "r²SCAN relaxation, 2 runs (4 atoms, 3,718 k-points): 8 s (spin-polarised, 4 steps) and 11 s (5 steps) on 16 vCPUs.", "r²SCAN single point, 6 runs (8 atoms, spin-polarised, light settings): from 69 s (294 k-points) to 2.0 min (320 k-points) on 4 vCPUs (Intel Xeon), summing to 9.8 min.", "r²SCAN single point (16 atoms, 256 k-points, spin-polarised, light settings): 38 s on 16 vCPUs (AMD EPYC).", "r²SCAN single point with band energies (4 atoms, 3,718 k-points, bands at 322 k-points, spin-polarised): 9 s on 16 vCPUs (AMD EPYC).", "r²SCAN single point with density of states (4 atoms, 2,662 k-points, spin-polarised): 35 s on 4 vCPUs (Intel Xeon).", "r²SCAN+SOC single point with density of states (4 atoms, 2,662 k-points): 43 s on 16 vCPUs (Intel Xeon).", "Together these used 78 vCPU-minutes."]}}